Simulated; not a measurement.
{"formula": "AgSCN", "space_group": "Pnnm", "property": "band gap", "method": {"name": "HSE06, without phonons or spin–orbit coupling, but for the values that name the coupling", "program": "dft", "known_error": "In our tests on 80 compounds of Cu or Ag, HSE06 missed the measured gap by 0.35 eV on average, and was usually too narrow."}, "values": {"band_gap_eV": 3.55, "gap_type": "direct", "valence_top_at": "Γ", "conduction_bottom_at": "Γ", "least_direct_gap_eV": 3.55, "band_gap_with_spin_orbit_eV": 3.52}, "measured": ["Measured on AgCSN (C2/c): band gap 3.4 eV (powder, nanostructure, diffuse reflectance)."], "structure": {"cell": {"a": 6.948, "b": 11.255, "c": 4.139}, "sites": [["Ag", "4g", 0.168, 0.1443, 0], ["C", "4g", 0.3463, 0.872, 0], ["N", "4g", 0.2495, 0.9567, 0], ["S", "4g", 0.4778, 0.7499, 0]], "relaxed_in": "r²SCAN", "starting_structure": "a calculated one from the Materials Project"}, "ground_state": {"method": "r²SCAN", "program": "dft", "energy_above_hull_meV_per_atom": 276, "band_gap_eV": 2.74, "magnetic_order": "none"}, "notes_on_the_results": {"notes": ["The gap with spin–orbit coupling is HSE06's, less the 0.03 eV that the coupling takes from the gap in r²SCAN on this structure.", "The remaining notes are on the crystal's structure and ground state.", "Another structure of this formula, a measured one (COD 8100412) in space group C2/c, lies 7 meV per atom below the crystal."]}, "run_times": {"this_property": ["HSE06 single point (16 atoms, 30 k-points): 32 s on 16 vCPUs (AMD EPYC).", "r²SCAN+SOC single point with band energies (16 atoms, 30 k-points, with a search for the band edges): 2.3 min on 16 vCPUs (AMD EPYC).", "Together these used 46 vCPU-minutes.", "Of these, the runs added for a study of the band edges with spin–orbit coupling used 37 vCPU-minutes."]}}